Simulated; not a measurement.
{"formula": "BaDyCo4O7", "space_group": "Cmc2_1", "property": "refractive index and optical absorption", "method": {"name": "r²SCAN+U by independent particles, moved to HSE06's gap, without excitons, local fields, phonons or spin–orbit coupling", "program": "our DFT code", "known_error": "We have no test on magnets or with 4f electrons held in the core, and in our tests on 54 other crystals with direct gaps over 1.2 eV, it missed the refractive index measured below the gap by 3% on average."}, "notes": ["In a magnet one shift for all transitions is crude, and those within an ion's own shell, which colour many such crystals, are missing. The 4f electrons of Dy are held in the core, so every transition from or to them is missing, and the real crystal can absorb light below these onsets.", "The onsets share the error of HSE06's gap. In our tests on 44 magnetic insulators of 3d metals, HSE06 missed the measured gap, mostly an edge of absorption, by 0.7 eV on average, and was usually too wide.", "The remaining notes are on the crystal's structure and ground state.", "Dy is calculated as trivalent, with its 4f electrons held in the core, so their moment and levels are left out. Its PAW file is pslibrary's, regenerated with an added f projector that was set by agreement with VASP.", "In our tests on oxides, the gap in r²SCAN with a U missed measured ones by 0.5 eV on average, and was about as often too wide as too narrow.", "r²SCAN+U can choose the wrong magnetic order, or give one to a crystal that really has none.", "With a U, an order of the d orbitals can distort a crystal far more than it really does."], "structure": {"cell": {"a": 6.335, "b": 10.941, "c": 10.29}, "sites": [["Ba", "4a", 0, 0.1832, 0], ["Dy", "4a", 0, 0.1533, 0.3688], ["Co", "4a", 0, 0.3411, 0.6764], ["Co", "4a", 0, 0.4984, 0.4388], ["Co", "8b", 0.2458, 0.098, 0.6917], ["O", "4a", 0, 0.0327, 0.7812], ["O", "4a", 0, 0.3352, 0.4851], ["O", "4a", 0, 0.4923, 0.2556], ["O", "8b", 0.2299, 0.4118, 0.0014], ["O", "8b", 0.235, 0.2286, 0.2298]], "relaxed_in": "r²SCAN+U (U = 2.3 eV on Co)", "starting_structure": "a calculated one from the Materials Project"}, "values": {"refractive_index_at_long_wavelengths": 2.06, "electronic_permittivity": 4.23, "refractive_index_at_589_nm": 2.25, "refractive_index_at_589_nm_by_polarisation": {"along a": 2.22, "along b": 2.24, "along c": 2.28}, "birefringence_at_long_wavelengths": 0.044, "birefringence_at_589_nm": 0.056, "abbe_number": null, "onset_of_direct_absorption_at_1_per_μm_eV": 2.19, "onset_above_band_gap_eV": 0.04, "onset_of_direct_absorption_at_10_per_μm_eV": 2.48, "direct_absorption_at_589_nm_per_μm": 0, "efficiency_of_an_ideal_solar_cell_0.5_μm_thick_by_direct_absorption_percent": 17.4}, "ground_state": {"method": "r²SCAN+U", "program": "our DFT code", "energy_above_hull_meV_per_atom": 11, "magnetic_order_without_4f_moments": "antiferromagnetic"}, "notes_on_the_results": {"notes": ["Every transition is moved up by 1.09 eV, which makes the least direct gap 2.17 eV, as in HSE06. That is also its band gap, to within 0.02 eV.", "The transition across r²SCAN+U's least direct gap is forbidden or nearly so: its Kane energy 2|p|²/m is under 0.01 eV. No transition at that point up to 3.0 eV higher has a mean Kane energy of 1 eV.", "Some polarisation reaches 1 per μm at 2.17 eV, and at 2.29 eV all of them do, a spread of 0.12 eV. By axis, it is first reached at 2.17 eV along a, 2.28 eV along b and 2.29 eV along c.", "Up to 9 eV, the mean ε₂, smoothed by 0.1 eV, has peaks of 1.3 at 2.5 eV, 1.5 at 3.3 eV and 2.4 at 5.0 eV.", "The mean index doesn't rise from 656 nm to 486, where it is 2.17 and 2.08, so it has no Abbe number.", "Sunlight (AM1.5G) offers 11.4 mA/cm² above the band gap of 2.15 eV, of which a film 500 nm thick on a mirror, with no reflection at its front, absorbs 10.2. With only the radiative loss of a perfect absorber with that gap, a film's efficiency would be 17.4%.", "The remaining notes are on the crystal's structure and ground state.", "The crystal's relaxation began in space group P6_3mc with 26 atoms in the primitive cell, and didn't keep that symmetry."]}, "run_times": {"this_property": ["Our DFT code, HSE06 single point with band energies (52 atoms, 8 k-points, bands at 6 k-points, spin-polarised): 23 min on 32 vCPUs (AMD EPYC).", "Our DFT code, r²SCAN+U single point with independent-particle optics (52 atoms, 54 k-points, 535 bands, k·p interpolation between the k-points, spin-polarised): 7.7 min on 16 vCPUs (AMD EPYC).", "Our DFT code, r²SCAN+U single point with independent-particle optics (52 atoms, 54 k-points, 1 k-point for the optics, 186 empty bands, spin-polarised): 4.7 min on 16 vCPUs (AMD EPYC).", "Together these used 16 vCPU-hours."]}}